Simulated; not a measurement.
{"material": "amorphous As₅₀Te₅₀", "family": "infrared chalcogenide glasses", "design": {"base": "Te", "second": "As", "second_percent": 50, "third": null, "third_percent": 0, "fourth": null, "fourth_percent": 0}, "nominal_atomic_percent": {"As": 50.0, "Te": 50.0}, "method": "One cell of this glass, which learned potentials quenched from the melt and DFT then relaxed. One cell's values scatter about the glass's. The melts were cooled under a load, which was chosen to bring six trial glasses near their measured densities. So fast a quench leaves more disorder than a real glass has, and the composition may really crystallise or unmix. VASP then calculated the cells in r²SCAN+rVV10 at one k-point, without spin. A cell counts as relaxed if no force is over 0.15 eV/Å. A learned potential proposes how the ions follow a strain or a field, and directions in which it slides are pinned. That can leave one cell's modulus a fifth too high. The moduli are Voigt's averages, an upper bound. Neighbours are counted within 0.4 Å of the sum of their covalent radii but not across four-membered rings, and their means are over the atoms. The mean bond length averages each kind of bond's median. The formation energy is from the elements' crystals and molecules, whose runs had their own cutoff and k-meshes, with no correction. The electrons' responses are plain r²SCAN's. The spectrum is of independent electrons on a finer mesh, with the empty bands raised by HSE06's shift. Tauc's line is fitted where α is 100,000 to 400,000 per cm. The index is at 1550 nm, from that spectrum alone. The index leaves out the defects' absorption, below the Tauc gap or under 0.25 eV in r²SCAN. A nearly gapless cell's index can be a fifth from the others'.", "check_against_measurements": {"summary": "Against measurements on chalcogenide films and glasses, this method's mean error, and its root-mean-square error in a change, were: density 3% low and 4% (32 cases, and 1 with no value); Young's modulus 14% low and 20% (32 cases); index 7% high and 11% (18 cases); dielectric constant κ 4% high and 24% (8 cases, and 2 with no value); Tauc gap 22% low and 29% (27 cases). Over amorphous materials of all sorts, they were 1% high and 2% for 50 bond lengths, and 1% high and 13% for 53 coordination numbers. Between like materials the Tauc gap did no better than predicting no change. There were too few cases to judge dielectric constant κ. No formation energy or thermal conductivity was compared.", "properties": {"density": {"bar": "met", "least_change_taken_as_resolved": "10%"}, "Young's modulus": {"bar": "missed, with an error in a change of 20%, against a bar of 13% and 44% for predicting no change", "least_change_taken_as_resolved": "22%"}, "refractive index": {"bar": "missed, with an error in a change of 11%, against a bar of 3.5% and 22% for predicting no change", "least_change_taken_as_resolved": "13%"}, "mean bond length": {"bar": "missed, with an error in a change of 2.7% among films, against a bar of 2% and 22% for predicting no change", "least_change_taken_as_resolved": "4%"}, "mean coordination number": {"bar": "missed, with an error in a change of 13% (15% among films), against a bar of 10% and 69% for predicting no change", "least_change_taken_as_resolved": "17%"}}, "failed": {"Tauc gap, between like materials": "an error in a change of 29%, against a bar of 9% and 24% for predicting no change"}}, "atoms_in_the_cell": {"As": 50, "Te": 50}, "density_g_per_cm3": 5.274, "youngs_modulus_gpa": 16.415, "mean_coordination": 2.58, "mean_bond_length_angstrom": 2.637, "formation_energy_ev_per_atom": 0.12, "bulk_modulus_gpa": 14.943, "shear_modulus_gpa": 6.232, "failures": [], "structure_from_the_learned_potential": {"cubic_cell_side_angstrom": 14.526, "positions_angstrom": {"As": [[3.949, 5.478, 8.453], [3.043, 7.326, 7.064], [5.663, 7.942, 10.958], [7.549, 4.436, 0.548], [1.075, 6.79, 14.416], [9.387, 12.889, 9.832], [6.113, 6.432, 0.326], [9.355, 4.03, 9.044], [13.847, 9.629, 13.576], [3.989, 5.766, 4.407], [0.113, 5.393, 9.881], [7.731, 5.871, 8.832], [4.886, 10.58, 4.126], [5.317, 14.244, 13.453], [9.246, 13.243, 13.104], [3.785, 11.627, 11.143], [11.542, 2.788, 1.872], [6.507, 11.629, 0.534], [2.478, 9.863, 4.375], [5.245, 8.684, 2.596], [7.753, 8.179, 14.13], [6.083, 7.115, 4.336], [1.903, 1.037, 12.38], [0.476, 14.205, 10.884], [9.7, 5.332, 14.289], [12.38, 6.501, 12.685], [9.114, 12.484, 6.17], [10.915, 5.225, 7.47], [10.955, 0.686, 7.532], [3.161, 7.787, 10.929], [2.603, 9.016, 8.863], [0.004, 7.607, 12.33], [5.205, 1.769, 12.089], [14.055, 12.963, 12.774], [0.526, 0.926, 6.704], [8.701, 14.212, 7.866], [8.271, 13.337, 0.86], [1.407, 2.327, 8.547], [2.452, 9.808, 12.164], [6.073, 9.522, 12.835], [3.118, 3.493, 7.192], [7.581, 10.774, 6.969], [13.992, 3.81, 8.129], [7.49, 13.447, 11.39], [0.636, 2.393, 4.662], [4.782, 10.172, 9.393], [12.913, 7.786, 1.972], [12.302, 0.148, 13.056], [12.729, 0.548, 1.58], [11.766, 8.812, 0.047]], "Te": [[7.71, 1.523, 11.307], [0.36, 0.237, 3.118], [10.894, 9.234, 5.133], [2.344, 3.266, 1.255], [9.363, 3.23, 6.515], [7.47, 13.257, 4.283], [2.81, 13.813, 14.121], [4.102, 0.386, 10.152], [12.426, 13.33, 8.909], [12.323, 14.232, 5.434], [10.517, 2.858, 13.861], [9.365, 1.837, 3.094], [2.422, 13.753, 6.09], [12.818, 11.007, 11.566], [0.618, 5.355, 6.366], [5.239, 2.395, 8.491], [11.71, 1.0, 10.619], [12.777, 5.772, 4.777], [14.244, 1.822, 13.809], [2.407, 4.718, 13.43], [12.087, 10.496, 7.483], [5.437, 12.152, 7.745], [10.579, 7.065, 2.942], [1.285, 10.93, 2.329], [3.907, 0.967, 4.491], [1.716, 12.262, 9.636], [12.889, 4.266, 11.437], [8.059, 4.532, 3.102], [8.771, 5.959, 11.878], [13.228, 10.648, 3.725], [10.817, 13.771, 3.159], [4.733, 3.943, 2.579], [11.248, 7.759, 10.626], [6.207, 0.713, 5.976], [6.132, 4.904, 6.999], [0.117, 10.462, 6.439], [3.817, 9.127, 14.249], [12.581, 2.876, 4.864], [7.694, 9.639, 1.907], [13.306, 7.396, 8.736], [11.555, 11.109, 1.287], [6.683, 0.88, 0.847], [9.241, 7.249, 7.084], [2.368, 7.467, 3.166], [9.336, 10.674, 12.878], [5.323, 8.486, 6.46], [5.827, 5.544, 12.394], [4.624, 12.424, 2.203], [8.691, 10.412, 9.317], [13.579, 5.442, 0.928]]}}, "structure_relaxed_by_dft": {"cubic_cell_side_angstrom": 14.718, "positions_angstrom": {"As": [[4.091, 5.447, 8.432], [3.219, 7.405, 7.095], [5.801, 8.095, 10.98], [7.672, 4.624, 0.379], [1.147, 6.858, 14.642], [9.602, 13.202, 10.236], [6.169, 6.587, 0.133], [9.352, 3.942, 9.106], [14.166, 9.742, 13.714], [3.994, 5.89, 4.433], [0.023, 5.352, 10.139], [7.759, 5.855, 8.846], [4.91, 10.725, 4.203], [5.28, 14.469, 13.647], [9.316, 13.841, 13.457], [3.761, 11.651, 11.294], [11.48, 3.003, 1.999], [6.634, 11.855, 0.476], [2.458, 9.896, 4.404], [5.268, 8.875, 2.62], [7.82, 8.393, 14.212], [6.115, 7.219, 4.318], [1.878, 0.929, 12.488], [0.515, 14.296, 10.902], [9.853, 5.494, 14.304], [12.628, 6.547, 12.997], [9.278, 12.425, 6.6], [10.997, 5.121, 7.596], [11.071, 0.571, 7.733], [3.309, 7.767, 11.023], [2.656, 8.986, 8.955], [0.062, 7.629, 12.525], [5.116, 1.781, 12.213], [14.309, 13.038, 12.791], [0.473, 0.941, 6.669], [8.811, 14.294, 8.146], [8.199, 13.73, 0.946], [1.486, 2.261, 8.533], [2.47, 9.759, 12.24], [6.131, 9.71, 12.9], [3.253, 3.406, 7.2], [7.747, 10.777, 7.549], [14.255, 3.784, 8.284], [7.622, 13.819, 11.644], [0.475, 2.398, 4.594], [4.758, 10.244, 9.524], [13.21, 8.007, 2.039], [12.535, 0.056, 13.027], [12.517, 0.708, 1.634], [12.07, 8.966, 0.042]], "Te": [[7.678, 1.727, 11.606], [0.027, 0.326, 2.989], [11.066, 9.57, 5.085], [2.519, 3.269, 1.279], [9.385, 3.191, 6.591], [7.648, 12.902, 4.543], [2.79, 13.963, 14.284], [4.254, 0.335, 10.187], [12.693, 13.437, 8.858], [12.287, 14.438, 5.452], [10.673, 2.972, 14.12], [9.243, 2.124, 3.128], [2.228, 13.891, 5.862], [13.174, 11.0, 11.637], [0.605, 5.514, 6.615], [5.365, 2.307, 8.483], [12.007, 1.142, 10.655], [13.047, 5.851, 4.971], [14.395, 1.707, 13.794], [2.416, 4.764, 13.682], [12.536, 10.727, 7.615], [5.494, 12.166, 7.904], [10.867, 7.486, 3.096], [1.313, 11.074, 2.422], [4.06, 0.784, 4.551], [1.841, 12.409, 9.666], [12.885, 4.313, 11.642], [8.359, 4.853, 2.89], [8.982, 6.199, 11.84], [13.371, 10.956, 3.746], [10.669, 14.13, 3.203], [4.811, 4.156, 2.552], [11.52, 7.897, 10.925], [6.317, 0.387, 6.067], [6.207, 4.899, 6.926], [0.287, 10.289, 6.476], [3.936, 9.301, 14.336], [12.67, 2.971, 5.062], [7.724, 9.797, 1.852], [13.352, 7.251, 8.882], [11.649, 11.227, 1.298], [6.441, 0.954, 0.952], [9.424, 7.246, 7.345], [2.374, 7.536, 3.144], [9.643, 11.27, 13.538], [5.539, 8.532, 6.55], [6.068, 5.676, 12.381], [4.922, 12.699, 2.359], [8.74, 10.697, 9.974], [13.841, 5.583, 1.064]]}}, "run_times": ["melt and quench on a learned NEP in LAMMPS, and an anneal on PET-MAD-S 1.6, 6 runs (100 atoms): 761 to 1,036 s each on 4 vCPUs (AMD EPYC, Intel Xeon).", "r²SCAN+rVV10 relaxation in VASP, 6 runs (100 atoms): 620 to 1,695 s each on 16 vCPUs (AMD EPYC, Intel Xeon).", "r²SCAN response to a field in VASP, with no result, 3 runs: 53 to 71 s each on 16 vCPUs (Intel Xeon).", "r²SCAN+rVV10 elastic constants in VASP, 6 runs (100 atoms): 675 to 1,159 s each on 16 vCPUs (AMD EPYC, Intel Xeon).", "HSE06 levels in VASP, 4 runs (100 atoms): 166 to 1,042 s each on 16 vCPUs (AMD EPYC, Intel Xeon).", "r²SCAN optical spectrum in VASP, 4 runs (100 atoms): 416 to 892 s each on 16 vCPUs (AMD EPYC, Intel Xeon).", "r²SCAN response to a field in VASP (100 atoms): 1,526 s on 16 vCPUs (Intel Xeon).", "r²SCAN+rVV10 force constants in VASP (100 atoms): 471 s on 16 vCPUs (AMD EPYC)."]}